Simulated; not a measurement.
{"material": "amorphous SiO₂/largely crystalline HfO₂ with an oxide layer of 75% Sr and 25% Li", "family": "dipole layers between amorphous silica and largely crystalline hafnia", "design": {"dopant": "Sr", "codopant": "Li", "share": 25}, "added_cations_1e14_per_cm2": {"Li": 1.81, "Sr": 5.44}, "method": "Learned potentials made this structure. NEP89 quenched the two films, and PET-MAD relaxed them, and then, with every mass set to 25 u, melted the middle of the stack at 5000 K, held it at 3200 K for 4.5 ps, cooled it to 1400 K in 9 ps and then to 100 K, and relaxed it. r²SCAN at 500 eV (PAW, Γ point, dipole correction) then relaxed it for up to 12 steps, towards 0.12 eV/Å. Atoms tagged 0 stayed where the potentials put them, and those tagged 2 moved as one body. The undoped stacks' and crystalline oxides' values were calculated beforehand in the DFT code, with the same PAW files. A threshold shift is the vacuum step of a blank, which is the same stack with a layer of HfO₂, less this stack's.", "check_against_measurements": "This method missed its check: for six elements, differences between mean shifts were 0.32 V off, where 0.25 was allowed and predicting no change gives 0.44. That supports a large change's direction, and not its size. The other quantities are unchecked. No measured shift was compared for Li. Measured with Sr alone, in other stacks: the most negative of five caps of unknown dose (Kirsch et al., Applied Physics Letters, 2008), whose shifts were 0.25 to 0.6 V in size (Sivasubramani et al., VLSI Symposium 2007).", "limits": "There is no silicon channel, gate metal or fixed charge, and the layer was put at the interface by hand. The potentials have no explicit long-range electrostatics. PET-MAD's energies favour large dipoles more than r²SCAN's do, so it probably exaggerates differences between layers. The slab's free faces can set its gap. The melt's height is fixed by an assumed volume for each oxide, which the added thickness mostly repeats.", "note": "This is one small glass. Its step scatters from glass to glass by 0.6 to 1.2 V, depending on the layer, so only the mean of many is a prediction. A state's shares are as the DFT code divides it among the atoms, and another division would give other shares.", "zero_of_the_shifts": "The blank only adds HfO₂ to HfO₂, which should shift nothing, yet its vacuum step lies 0.26 ± 0.05 V from that of the stack with no layer, for an unknown cause. So the zero of these shifts is unsure by about that much, and those from the blank were mostly more negative than the measured ones.", "threshold_shift_of_all_cells_V": {"mean": -1.219, "standard_error": 0.075, "cells": 128, "mean_from_the_stack_with_no_layer": -0.954}, "r2SCAN": {"vacuum_step_hafnia_less_silica_eV": -0.149, "slab_gap_eV": 4.103, "highest_filled_state_shares": {"Si": 0.04, "O": 0.94, "Hf": 0.01, "Sr": 0.01, "Li": 0.0}, "lowest_empty_state_shares": {"Si": 0.13, "O": 0.59, "Hf": 0.15, "Sr": 0.1, "Li": 0.02}, "threshold_shift_V": -1.764, "largest_force_left_eV_per_angstrom": 0.059, "dopants": {"Li": {"effective_coordination_number": 2.96, "oxygen_bond_angstrom": 2.003, "share_of_its_oxygens_on_Si": 1.0, "share_of_its_oxygens_on_Hf": 0.0}, "Sr": {"effective_coordination_number": 4.7, "oxygen_bond_angstrom": 2.51, "share_of_its_oxygens_on_Si": 0.74, "share_of_its_oxygens_on_Hf": 0.35}}, "Si_O_Si_bridges": 41, "oxygens_on_one_Si": 15, "O_O_bonds": 0}, "structure_from_the_learned_potentials": {"cell_angstrom": [10.5, 10.5, 29.0], "elements": "Si Si O O O O Si Si O Si Si Si O O Si O O O O O Si Si Si O Si Si O O Si Si O Si O O O O O Si Si O O O O O O O O O O O Si O Si O O O Si O O O Si O O O O O O O O Si Si O O O O O O O O Hf Hf O Hf Hf O O Hf O O Hf Hf O O O Hf O O O O O O O Hf O O Hf Hf Hf Hf O O Hf Hf O O O Hf Hf O O O O O O Hf O O Hf Hf O O O O Hf O O Hf O O O Hf O Hf O Sr Sr Sr O O Li O Li Sr O Sr O O Sr O", "tags": "010100010111011111010101011000001110111100011011101101011010000110011010122222112222222112211212121211111112222112212221112122121212211111221111111111111111111", "positions_angstrom": [[0.085, 1.847, 6.464], [1.394, 8.599, 9.613], [5.733, 1.923, 9.126], [1.225, 5.379, 11.102], [9.48, 2.924, 5.833], [9.494, 8.159, 6.404], [8.336, 3.964, 6.459], [1.034, 10.399, 11.924], [6.788, 7.422, 6.174], [3.746, 3.188, 11.56], [6.887, 1.814, 10.333], [1.092, 2.835, 12.904], [6.843, 3.628, 5.885], [6.313, 6.948, 14.783], [4.502, 7.997, 11.322], [3.124, 7.261, 11.765], [4.859, 4.348, 11.638], [1.262, 2.59, 14.465], [8.656, 5.58, 6.355], [5.621, 7.442, 12.34], [0.212, 9.227, 6.755], [10.227, 4.708, 11.162], [4.4, 2.756, 8.731], [7.067, 3.18, 11.192], [8.275, 7.118, 6.836], [1.556, 6.764, 11.88], [1.78, 9.982, 10.425], [4.267, 8.167, 5.392], [3.259, 9.254, 6.143], [3.869, 7.798, 8.511], [1.657, 8.867, 6.031], [5.261, 3.991, 6.146], [7.058, 9.092, 16.016], [1.184, 6.794, 13.432], [10.015, 9.917, 11.948], [4.216, 2.88, 5.521], [1.813, 9.93, 13.253], [5.112, 0.312, 12.181], [6.891, 6.866, 13.243], [3.366, 3.125, 9.941], [1.594, 2.156, 5.915], [10.28, 0.24, 6.268], [2.362, 7.375, 8.939], [4.864, 7.705, 9.777], [4.203, 1.669, 11.888], [8.092, 7.309, 8.456], [8.337, 1.609, 9.586], [5.902, 3.083, 13.694], [5.072, 10.402, 13.691], [3.715, 9.208, 7.713], [6.251, 3.941, 12.429], [9.06, 5.714, 10.847], [5.203, 6.975, 6.072], [8.184, 7.728, 13.001], [8.313, 3.641, 8.04], [4.392, 9.59, 11.357], [7.98, 10.471, 16.204], [0.012, 2.103, 8.065], [0.686, 7.771, 10.828], [4.516, 6.73, 7.511], [3.172, 1.799, 6.192], [5.078, 5.465, 5.446], [3.427, 1.845, 7.803], [10.327, 3.82, 12.56], [10.228, 3.524, 9.994], [3.462, 0.288, 5.635], [4.916, 3.97, 7.758], [2.508, 3.587, 12.485], [6.519, 0.571, 11.306], [9.313, 2.744, 8.934], [7.082, 7.437, 16.204], [0.502, 9.185, 8.373], [0.038, 0.853, 18.087], [4.337, 4.257, 21.795], [1.861, 2.502, 23.552], [4.67, 6.007, 23.606], [9.92, 2.5, 23.607], [1.861, 6.004, 23.553], [5.342, 0.906, 17.903], [9.389, 6.062, 18.156], [3.227, 9.504, 22.08], [7.11, 9.506, 23.551], [5.815, 7.753, 23.181], [0.563, 4.249, 23.182], [4.337, 0.755, 21.796], [1.809, 7.755, 21.594], [0.562, 7.751, 23.181], [3.632, 9.539, 16.148], [5.452, 4.063, 17.744], [0.566, 0.75, 23.182], [8.478, 9.503, 22.079], [9.462, 9.751, 16.212], [2.937, 5.92, 19.885], [9.59, 0.752, 21.794], [4.219, 2.534, 18.436], [7.06, 7.75, 21.594], [5.689, 9.335, 19.311], [1.861, 9.502, 23.552], [3.262, 7.751, 18.182], [7.111, 6.006, 23.554], [0.158, 4.289, 17.725], [0.524, 9.45, 19.711], [6.778, 4.235, 19.444], [5.688, 2.502, 19.834], [2.942, 2.533, 19.998], [1.668, 7.7, 19.438], [1.58, 4.355, 19.47], [3.226, 6.006, 22.08], [5.812, 0.753, 23.182], [4.669, 9.503, 23.606], [7.107, 2.502, 23.551], [4.024, 9.746, 18.011], [9.592, 9.436, 18.298], [9.92, 6.001, 23.604], [1.81, 4.254, 21.596], [8.252, 7.854, 18.229], [8.476, 2.5, 22.08], [8.477, 6.001, 22.079], [4.667, 2.507, 23.608], [0.269, 7.688, 17.831], [0.43, 2.651, 19.796], [7.758, 1.317, 15.433], [9.587, 4.249, 21.796], [8.215, 2.395, 19.87], [3.227, 2.506, 22.079], [7.059, 0.753, 21.595], [2.815, 0.992, 17.93], [5.812, 4.255, 23.183], [9.561, 2.588, 18.374], [7.057, 4.255, 21.596], [8.2, 5.909, 19.874], [1.81, 0.756, 21.595], [9.588, 7.752, 21.792], [6.738, 7.63, 19.493], [3.569, 5.991, 16.0], [0.402, 6.007, 19.646], [6.761, 0.643, 19.467], [2.883, 4.148, 17.896], [4.338, 7.755, 21.793], [9.92, 9.501, 23.606], [1.538, 0.788, 19.518], [2.963, 9.67, 19.877], [4.187, 5.91, 17.848], [8.232, 9.631, 19.992], [8.688, 8.28, 10.702], [7.043, 3.588, 15.634], [10.134, 8.666, 14.118], [5.956, 7.104, 17.368], [5.634, 5.936, 19.59], [8.072, 5.629, 9.307], [1.099, 1.578, 11.817], [1.515, 2.04, 9.858], [3.919, 7.927, 14.528], [7.048, 5.29, 12.863], [3.135, 0.864, 14.755], [8.411, 6.454, 16.219], [8.16, 4.144, 17.923], [1.565, 4.819, 15.568], [7.991, 0.456, 17.842]]}, "structure_after_r2SCAN": {"cell_angstrom": [10.5, 10.5, 29.0], "elements": "Si Si O O O O Si Si O Si Si Si O O Si O O O O O Si Si Si O Si Si O O Si Si O Si O O O O O Si Si O O O O O O O O O O O Si O Si O O O Si O O O Si O O O O O O O O Si Si O O O O O O O O Hf Hf O Hf Hf O O Hf O O Hf Hf O O O Hf O O O O O O O Hf O O Hf Hf Hf Hf O O Hf Hf O O O Hf Hf O O O O O O Hf O O Hf Hf O O O O Hf O O Hf O O O Hf O Hf O Sr Sr Sr O O Li O Li Sr O Sr O O Sr O", "tags": "010100010111011111010101011000001110111100011011101101011010000110011010122222112222222112211212121211111112222112212221112122121212211111221111111111111111111", "positions_angstrom": [[0.085, 1.847, 6.464], [1.394, 8.598, 9.602], [5.733, 1.923, 9.126], [1.231, 5.383, 11.057], [9.48, 2.924, 5.833], [9.494, 8.159, 6.404], [8.336, 3.964, 6.459], [1.078, 10.405, 11.893], [6.788, 7.422, 6.174], [3.734, 3.212, 11.515], [6.874, 1.84, 10.35], [1.073, 2.815, 12.851], [6.843, 3.628, 5.885], [6.229, 7.162, 14.735], [4.504, 8.001, 11.28], [3.115, 7.279, 11.719], [4.817, 4.413, 11.54], [1.22, 2.564, 14.405], [8.656, 5.58, 6.355], [5.652, 7.453, 12.249], [0.212, 9.227, 6.755], [10.229, 4.722, 11.135], [4.4, 2.756, 8.731], [6.998, 3.17, 11.276], [8.275, 7.118, 6.836], [1.545, 6.776, 11.832], [1.805, 9.97, 10.398], [4.267, 8.167, 5.392], [3.259, 9.254, 6.143], [3.869, 7.798, 8.511], [1.657, 8.867, 6.031], [5.261, 3.991, 6.146], [6.897, 9.381, 15.815], [1.148, 6.8, 13.373], [10.059, 9.918, 11.933], [4.216, 2.88, 5.521], [1.899, 9.965, 13.198], [5.112, 0.315, 12.098], [6.864, 6.93, 13.255], [3.336, 3.147, 9.904], [1.594, 2.156, 5.915], [10.28, 0.24, 6.268], [2.362, 7.375, 8.939], [4.882, 7.705, 9.747], [4.226, 1.687, 11.787], [8.092, 7.309, 8.456], [8.333, 1.646, 9.621], [5.596, 3.201, 13.698], [5.112, 10.429, 13.607], [3.715, 9.208, 7.713], [6.13, 3.993, 12.444], [9.044, 5.713, 10.849], [5.203, 6.975, 6.072], [8.194, 7.72, 12.969], [8.313, 3.641, 8.04], [4.38, 9.595, 11.295], [7.826, 10.759, 15.973], [0.012, 2.103, 8.065], [0.662, 7.764, 10.792], [4.516, 6.73, 7.511], [3.172, 1.799, 6.192], [5.078, 5.465, 5.446], [3.427, 1.845, 7.803], [10.327, 3.826, 12.518], [10.238, 3.549, 9.961], [3.462, 0.288, 5.635], [4.916, 3.97, 7.758], [2.506, 3.572, 12.468], [6.532, 0.546, 11.258], [9.313, 2.744, 8.934], [7.019, 7.731, 16.179], [0.502, 9.185, 8.373], [-0.132, 1.039, 17.862], [4.145, 4.46, 21.554], [1.669, 2.705, 23.311], [4.478, 6.21, 23.365], [9.728, 2.703, 23.366], [1.669, 6.207, 23.312], [5.18, 1.122, 17.678], [9.227, 6.223, 17.907], [3.035, 9.707, 21.838], [6.918, 9.708, 23.31], [5.623, 7.956, 22.94], [0.371, 4.452, 22.941], [4.145, 0.958, 21.554], [1.617, 7.958, 21.353], [0.37, 7.954, 22.94], [3.516, 9.725, 15.973], [5.277, 4.299, 17.543], [0.374, 0.953, 22.941], [8.286, 9.706, 21.838], [9.297, 10.014, 15.976], [2.748, 6.108, 19.638], [9.398, 0.954, 21.553], [4.04, 2.742, 18.212], [6.868, 7.953, 21.353], [5.504, 9.562, 19.128], [1.669, 9.705, 23.311], [3.048, 7.966, 17.977], [6.919, 6.209, 23.313], [-0.035, 4.491, 17.47], [0.332, 9.657, 19.476], [6.576, 4.459, 19.232], [5.496, 2.72, 19.612], [2.749, 2.738, 19.759], [1.46, 7.909, 19.211], [1.39, 4.542, 19.229], [3.034, 6.209, 21.839], [5.62, 0.956, 22.941], [4.477, 9.706, 23.365], [6.915, 2.705, 23.31], [3.859, 9.944, 17.828], [9.404, 9.657, 18.059], [9.728, 6.204, 23.363], [1.618, 4.456, 21.355], [7.956, 8.111, 17.793], [8.284, 2.703, 21.839], [8.285, 6.204, 21.838], [4.475, 2.71, 23.366], [0.036, 7.904, 17.61], [0.229, 2.851, 19.538], [7.656, 1.669, 15.294], [9.395, 4.452, 21.554], [8.029, 2.586, 19.639], [3.035, 2.708, 21.838], [6.867, 0.956, 21.354], [2.655, 1.189, 17.709], [5.62, 4.458, 22.942], [9.356, 2.759, 18.127], [6.865, 4.458, 21.355], [8.022, 6.2, 19.605], [1.618, 0.958, 21.354], [9.396, 7.955, 21.551], [6.56, 7.854, 19.256], [3.42, 6.18, 15.821], [0.221, 6.2, 19.402], [6.577, 0.863, 19.233], [2.702, 4.331, 17.662], [4.146, 7.958, 21.552], [9.728, 9.704, 23.365], [1.358, 0.993, 19.279], [2.767, 9.873, 19.658], [3.999, 6.13, 17.67], [8.041, 9.76, 19.728], [8.67, 8.312, 10.707], [6.901, 4.005, 15.499], [10.131, 8.711, 14.11], [5.747, 7.353, 17.212], [5.45, 6.155, 19.416], [8.071, 5.658, 9.312], [1.101, 1.585, 11.741], [1.503, 2.091, 9.811], [3.825, 8.108, 14.386], [6.96, 5.304, 12.968], [3.289, 1.097, 14.634], [8.283, 6.6, 16.015], [7.977, 4.357, 17.742], [1.496, 4.898, 15.346], [7.841, 0.71, 17.635]]}, "run_times": ["melt and quench of 2 cells with the learned potential PET-MAD, 64 runs (159 atoms): 2,457 to 6,247 s each on 4 vCPUs (AMD EPYC, Intel Xeon).", "r²SCAN relaxation, 128 runs (159 atoms): 148 to 805 s each on 16 vCPUs (AMD EPYC, Intel Xeon).", "HSE06 single point, 4 runs (159 atoms): 485 to 818 s each on 16 vCPUs (AMD EPYC, Intel Xeon)."]}